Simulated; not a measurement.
{"formula": "MgBeSi2P4", "space_group": "I-4", "property": "large polarons", "method": {"name": "r²SCAN, by Fröhlich's model and Feynman's solution of it, from the band masses, the Born charges and the vibrations at Γ", "program": "dft", "known_error": "In our tests on six simple semiconductors and halides, the electrons' coupling lay within 20% of the value that follows from measurements in five (listed by Devreese, arXiv:cond-mat/0004497) and was half of it in CuCl (whose measured phonon we took from memory), and holes, edges of d or f bands and compounds of Pb, Bi or Po weren't tested."}, "notes": ["Masses are in electron masses, at the polar phonons' energy from each band edge, and α is the Fröhlich coupling. The model leaves out short-range forces, which can trap a carrier whatever its α.", "The remaining notes are on the crystal's structure and ground state.", "The gap in r²SCAN is typically 20 to 30% too narrow, by our tests."], "values": {"electron_frohlich_coupling": 0.208, "electron_polaron_binding_meV": 13, "electron_polaron_mass_m_e": 0.41, "hole_frohlich_coupling": 0.31, "hole_polaron_binding_meV": 19, "hole_polaron_mass_m_e": 0.69, "mean_longitudinal_polar_phonon_meV": 61}, "structure": {"cell": {"a": 5.368, "c": 10.417}, "sites": [["Mg", "2a", 0, 0, 0], ["Be", "2c", 0, 0.5, 0.25], ["Si", "2b", 0, 0, 0.5], ["Si", "2d", 0, 0.5, 0.75], ["P", "8g", 0.2288, 0.2354, 0.3657]], "relaxed_in": "r²SCAN", "starting_structure": "a calculated one from the Open Quantum Materials Database"}, "ground_state": {"method": "r²SCAN", "program": "dft", "energy_above_hull_meV_per_atom": 54, "magnetic_order": "none"}, "notes_on_the_results": {"notes": ["ε∞ is 8.33 and ε₀ is 10.2, and 1/ε∞ − 1/ε₀, as a mean over directions, is 0.0220. The longitudinal polar modes that screen most lie between 52 and 67 meV.", "Electrons, at Γ: the conductivity mass is 0.39, and α uses ⟨√m⟩² = 0.40. Summed over the polar modes, α is 0.21, and with a mean phonon of 61 meV the length √(ħ/2mω) is 12.5 Å. The polaron is bound by 12.8 meV, and its mass is 0.41.", "Holes, at Γ: the conductivity mass is 0.65, and α uses ⟨√m⟩² = 0.88, over 2 bands. Summed over the polar modes, α is 0.31, and with a mean phonon of 61 meV the length √(ħ/2mω) is 8.4 Å. The polaron is bound by 19.1 meV, and its mass is 0.69. By direction and band, the masses run from about 0.21 to 5.5 or more, so one mass stands for them only roughly.", "Each band within 0.12 eV of an edge is calculated out to 0.4 Å⁻¹ from it, and interpolated smoothly between the calculated directions. The conductivity mass is from the carriers' mean squared speed in those bands, by Boltzmann's weights. Their kT is set to two fifths of the phonons' energy, so that a parabolic band's current would be carried at that energy.", "For the coupling and the range of masses, a band is taken as a parabola in each direction, which understates α and the polaron's mass where it flattens further out. Where it doesn't reach the phonons' energy, the parabola is fitted where it comes nearest to that, and is rough. In the coupling, a split-off band counts by its Boltzmann factor at 300 K, or is left out if it's over 0.04 eV away and flat in some direction. A polaron's mass is the conductivity mass times the factor that Feynman's whole solution gives for the ellipsoid that best fits its band."]}, "run_times": {"this_property": ["r²SCAN DFPT Γ-point phonons, permittivity and Born charges with their ground state (8 atoms, 5×5×5 k-mesh, further k-points of its own for the field's response): 52 s on 4 vCPUs (Intel Xeon 6975P-C).", "r²SCAN single point with band energies, 3 runs (8 atoms, 75 k-points): from 8 s (bands at 10 k-points) to 31 s (bands at 169 k-points) on 4 vCPUs, summing to 49 s.", "Together these used 6.7 vCPU-minutes."]}}